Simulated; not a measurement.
{"material": "amorphous Hf₅₆La₄₄ oxynitride with 24% N", "family": "amorphous high-κ oxides", "design": {"base": "Hf", "second": "La", "second_percent": 44, "third": null, "third_percent": 0, "fourth": null, "fourth_percent": 0, "nitrogen": 24}, "nominal_atomic_percent": {"Hf": 21.63, "La": 16.99, "N": 14.73, "O": 46.65}, "method": "One cell of this glass, which learned potentials quenched from the melt and DFT then relaxed. One cell's values scatter about the glass's. Springs kept the hot anions from pairing. So fast a quench leaves more disorder than a real glass has, and the composition may really crystallise or unmix. VASP then calculated the cells in r²SCAN+rVV10 at one k-point, without spin. A cell counts as relaxed if no force is over 0.15 eV/Å. A learned potential proposes how the ions follow a strain or a field, and directions in which it slides are pinned. That can leave one cell's modulus a fifth too high. The moduli are Voigt's averages, an upper bound. Neighbours are counted within 1.32 times the cation's usual distance to its three nearest anions, and their means are over the cations. The mean bond length averages each kind of bond's median. The formation energy is from the elements' crystals and molecules, whose runs had their own cutoff and k-meshes, with no correction. The electrons' responses are plain r²SCAN's. The spectrum is of independent electrons on a finer mesh, with the empty bands raised by HSE06's shift. Tauc's line is fitted where α is 30,000 to 200,000 per cm, and no gap is given where it ends well below the cells' lowest transitions. The index is at 633 nm, from ε∞ in a finite field, with that spectrum's dispersion.", "check_against_measurements": {"summary": "Against measurements on dense films and bulk glasses of oxides and oxynitrides, this method's mean error, and its root-mean-square error in a change, were: density 1% low and 5% (45 cases); Young's modulus 18% low and 21% (29 cases); index 1% high and 3% (34 cases); dielectric constant κ 3% low and 37% (76 cases); Tauc gap 13% low and 23% (31 cases, and 1 with no value). Over amorphous materials of all sorts, they were 1% high and 2% for 50 bond lengths, and 1% high and 13% for 53 coordination numbers. No formation energy or thermal conductivity was compared.", "properties": {"density": {"bar": "met", "least_change_taken_as_resolved": "12%"}, "Young's modulus": {"bar": "missed, with an error in a change of 21% (23% among films), against a bar of 11% and 64% for predicting no change", "least_change_taken_as_resolved": "26%"}, "refractive index": {"bar": "missed, with an error in a change of 4.1% among films, against a bar of 3.5% and 19% for predicting no change", "least_change_taken_as_resolved": "7%"}, "dielectric constant κ": {"bar": "missed, with an error in a change of 37% (45% among films), against a bar of 15% and 90% for predicting no change", "least_change_taken_as_resolved": "57%"}, "Tauc gap": {"bar": "missed, with an error in a change of 23%, against a bar of 9% and 39% for predicting no change", "least_change_taken_as_resolved": "26%"}, "mean bond length": {"bar": "missed, with an error in a change of 2.7% among films, against a bar of 2% and 22% for predicting no change", "least_change_taken_as_resolved": "4%"}, "mean coordination number": {"bar": "missed, with an error in a change of 13% (15% among films), against a bar of 10% and 69% for predicting no change", "least_change_taken_as_resolved": "17%"}}}, "known_limit": "In the comparison with measurements, five of nine films with much La or Zr had a calculated κ of 1.6 to 1.8 times the measured one, though two of LaLuO₃ had a third too little. So a rise in κ that comes from adding either may not be real.", "atoms_in_the_cell": {"Hf": 22, "La": 17, "N": 15, "O": 47}, "density_g_per_cm3": 7.973, "youngs_modulus_gpa": 104.152, "mean_coordination": 6.077, "mean_bond_length_angstrom": 2.292, "formation_energy_ev_per_atom": -3.22, "static_dielectric_constant": 22.876, "refractive_index": 2.226, "tauc_gap_ev": 3.931, "bulk_modulus_gpa": 88.533, "shear_modulus_gpa": 39.938, "electronic_dielectric_constant": 4.732, "hse06_gap_between_levels_at_gamma_ev": 3.854, "failures": [], "structure_from_the_learned_potential": {"cubic_cell_side_angstrom": 11.496, "positions_angstrom": {"Hf": [[10.368, 5.185, 3.234], [7.585, 7.785, 6.494], [8.611, 1.393, 1.105], [4.677, 8.304, 4.649], [10.829, 1.467, 7.109], [6.903, 5.152, 3.904], [11.247, 8.035, 3.923], [8.808, 1.87, 4.635], [2.475, 0.373, 8.975], [4.395, 5.912, 7.181], [3.326, 5.217, 10.68], [6.453, 3.1, 6.424], [10.522, 6.969, 9.399], [2.934, 10.057, 1.622], [11.018, 0.908, 10.243], [2.31, 10.411, 6.131], [1.186, 3.745, 8.441], [8.874, 10.333, 3.671], [4.773, 2.73, 9.39], [5.213, 0.072, 11.442], [0.964, 6.886, 1.339], [6.348, 3.85, 0.625]], "La": [[8.105, 1.992, 8.997], [5.28, 1.805, 3.239], [7.128, 5.766, 9.404], [2.445, 2.118, 0.628], [1.241, 6.726, 6.467], [2.919, 2.682, 5.763], [9.62, 4.737, 6.539], [0.31, 0.933, 3.548], [8.332, 7.305, 0.949], [1.783, 8.702, 10.03], [3.49, 5.371, 3.043], [10.941, 10.037, 0.99], [5.158, 8.734, 9.362], [10.862, 4.163, 11.273], [10.443, 9.738, 6.917], [8.413, 9.926, 9.739], [6.164, 11.116, 6.411]], "N": [[3.904, 1.085, 10.362], [1.478, 8.813, 0.854], [10.975, 2.556, 9.011], [6.01, 7.158, 7.634], [10.88, 6.201, 4.924], [1.776, 3.98, 10.364], [9.273, 0.25, 11.104], [3.483, 7.2, 5.889], [6.003, 1.799, 7.987], [9.424, 0.762, 2.831], [1.157, 11.224, 10.337], [4.355, 3.634, 0.034], [8.905, 2.182, 6.689], [10.55, 7.301, 2.148], [7.255, 3.162, 4.501]], "O": [[7.845, 6.026, 5.464], [5.053, 1.653, 5.483], [2.826, 2.284, 8.19], [10.174, 3.362, 4.153], [3.784, 9.067, 3.062], [3.097, 3.02, 3.379], [4.102, 0.371, 1.68], [10.001, 0.029, 8.461], [5.652, 4.092, 2.559], [0.292, 8.201, 8.249], [8.411, 5.499, 2.673], [0.922, 9.079, 5.556], [5.047, 4.48, 5.911], [1.458, 11.449, 1.874], [4.222, 10.103, 5.645], [6.596, 5.72, 0.262], [0.575, 2.912, 6.462], [1.545, 7.054, 3.334], [2.177, 0.481, 4.959], [5.439, 6.577, 3.698], [2.87, 6.045, 0.975], [7.591, 4.226, 7.719], [6.551, 8.894, 5.135], [3.19, 10.187, 8.176], [9.427, 8.802, 5.015], [9.073, 7.115, 7.887], [7.521, 0.132, 4.609], [1.062, 0.046, 7.366], [4.113, 9.816, 11.419], [10.094, 8.572, 10.652], [8.579, 3.307, 0.653], [6.634, 3.273, 10.179], [9.272, 5.814, 10.504], [11.369, 5.372, 8.212], [0.528, 6.574, 10.792], [3.482, 7.071, 9.537], [8.409, 9.516, 1.966], [10.935, 10.041, 3.299], [6.316, 10.87, 9.918], [7.911, 9.674, 7.403], [7.099, 8.079, 10.403], [0.288, 4.792, 1.855], [2.473, 4.863, 7.191], [6.571, 1.361, 1.033], [4.607, 4.734, 8.954], [11.431, 1.987, 0.44], [10.424, 0.291, 5.428]]}}, "structure_relaxed_by_dft": {"cubic_cell_side_angstrom": 11.473, "positions_angstrom": {"Hf": [[10.374, 5.121, 3.188], [7.599, 7.827, 6.448], [8.811, 1.445, 1.082], [4.656, 8.271, 4.6], [10.825, 1.422, 7.134], [6.906, 5.156, 3.946], [11.184, 7.996, 3.91], [8.795, 1.831, 4.681], [2.49, 0.39, 8.956], [4.33, 6.047, 7.29], [3.298, 5.213, 10.615], [6.388, 3.168, 6.433], [10.527, 6.959, 9.366], [2.937, 10.039, 1.583], [10.969, 0.846, 10.243], [2.325, 10.358, 6.125], [1.192, 3.731, 8.39], [8.74, 10.264, 3.719], [4.72, 2.701, 9.281], [5.261, 0.109, 11.418], [0.989, 6.887, 1.355], [6.393, 3.776, 0.643]], "La": [[8.043, 1.958, 8.992], [5.414, 1.664, 3.255], [7.091, 5.762, 9.41], [2.459, 2.106, 0.713], [1.251, 6.722, 6.402], [2.892, 2.764, 5.647], [9.617, 4.68, 6.515], [0.289, 0.898, 3.561], [8.278, 7.268, 0.967], [1.811, 8.667, 10.01], [3.689, 5.162, 2.63], [10.848, 9.961, 1.032], [5.17, 8.782, 9.311], [10.845, 4.164, 11.198], [10.443, 9.679, 6.924], [8.396, 9.852, 9.687], [6.064, 11.123, 6.446]], "N": [[3.918, 1.144, 10.383], [1.443, 8.831, 0.827], [11.002, 2.505, 9.037], [6.037, 7.185, 7.64], [10.821, 6.129, 4.881], [1.79, 3.902, 10.341], [9.206, 0.138, 11.087], [3.46, 7.357, 5.99], [5.944, 1.78, 7.951], [9.345, 0.709, 2.876], [1.206, 11.255, 10.367], [4.26, 3.787, 0.281], [8.932, 2.167, 6.732], [10.525, 7.275, 2.114], [7.287, 3.194, 4.591]], "O": [[7.833, 6.024, 5.501], [4.997, 1.748, 5.481], [2.833, 2.268, 8.111], [10.174, 3.296, 4.106], [3.78, 9.017, 2.994], [3.085, 2.933, 3.244], [4.151, 0.362, 1.674], [10.012, 11.467, 8.488], [5.774, 3.963, 2.598], [0.351, 8.176, 8.228], [8.412, 5.464, 2.703], [0.882, 9.079, 5.527], [5.022, 4.56, 6.014], [1.475, 11.429, 1.91], [4.218, 10.132, 5.514], [6.609, 5.668, 0.305], [0.549, 2.901, 6.469], [1.506, 7.101, 3.341], [2.119, 0.499, 5.019], [5.381, 6.499, 3.686], [2.927, 6.273, 0.814], [7.594, 4.202, 7.763], [6.552, 8.862, 5.031], [3.295, 10.224, 8.136], [9.353, 8.742, 5.067], [9.104, 7.292, 7.882], [7.39, 0.184, 4.595], [1.059, 11.442, 7.399], [4.12, 9.823, 11.353], [10.104, 8.557, 10.618], [8.556, 3.363, 0.553], [6.506, 3.212, 10.172], [9.261, 5.802, 10.445], [11.32, 5.331, 8.208], [0.568, 6.555, 10.748], [3.489, 7.033, 9.28], [8.297, 9.427, 2.029], [10.811, 9.983, 3.329], [6.317, 10.9, 9.848], [7.816, 9.735, 7.357], [7.05, 8.057, 10.421], [0.368, 4.777, 1.81], [2.456, 4.865, 7.152], [6.663, 1.392, 1.011], [4.618, 4.731, 8.988], [11.049, 1.916, 0.562], [10.357, 0.26, 5.459]]}}, "run_times": ["melt and quench on the learned potential PET-MAD-S 1.6 (with VASP's single points, to correct its pressure), 6 runs (101 atoms): 7,033 to 10,905 s each on 4 vCPUs (AMD EPYC).", "r²SCAN+rVV10 relaxation in VASP, 6 runs (101 atoms): 671 to 7,266 s each on 16 vCPUs (AMD EPYC, Intel Xeon).", "r²SCAN response to a field in VASP, 4 runs (101 atoms): 1,597 to 3,235 s each on 16 vCPUs (AMD EPYC, Intel Xeon).", "r²SCAN+rVV10 force constants in VASP, 4 runs (101 atoms): 789 to 1,309 s each on 16 vCPUs (AMD EPYC, Intel Xeon).", "r²SCAN+rVV10 elastic constants in VASP, 6 runs (101 atoms): 1,544 to 8,328 s each on 16 vCPUs (AMD EPYC, Intel Xeon).", "HSE06 levels in VASP, 4 runs (101 atoms): 378 to 505 s each on 16 vCPUs (AMD EPYC, Intel Xeon).", "r²SCAN optical spectrum in VASP, 4 runs (101 atoms): 919 to 1,739 s each on 16 vCPUs (AMD EPYC, Intel Xeon)."]}